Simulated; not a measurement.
{"material": "amorphous Ti₃₇Zr₂₇B₂₀Si₁₆", "nominal_atomic_percent": {"B": 20.0, "Si": 16.0, "Ti": 37.0, "Zr": 27.0}, "how_its_cells_were_made": "The learned potential PET-MAD-S 1.6 cooled 6 melts of about 100 atoms (starting temperature 3500 to 3800 K) at 95 to 100 K/ps, with its pressure corrected to DFT's, to 45% of their starting temperature, and then to 300 K in a few ps. VASP, in r²SCAN at one k-point, without spin, then relaxed each glass's atoms and volume at 0 K. So fast a quench leaves more disorder than a real glass has, and the composition may really crystallise or unmix.", "cell": "Number 2 of 6. One cell's values scatter about the glass's.", "atoms_in_the_cell": {"B": 20, "Si": 16, "Ti": 37, "Zr": 27}, "structure": {"method": "A learned potential's quench, relaxed in r²SCAN by VASP.", "cubic_cell_side_angstrom": 11.685, "positions_angstrom": {"B": [[4.78, 11.19, 8.65], [0.97, 10.18, 2.04], [1.16, 8.97, 10.05], [5.65, 1.98, 11.16], [0.48, 0.82, 9.26], [5.39, 2.64, 4.47], [11.26, 9.03, 10.64], [6.82, 7.26, 4.26], [9.01, 0.7, 5.91], [7.12, 1.98, 0.4], [1.7, 2.72, 5.84], [10.42, 7.57, 11.14], [2.0, 0.94, 9.99], [9.91, 1.83, 5.04], [5.85, 3.27, 0.57], [1.39, 8.57, 8.31], [2.53, 1.35, 6.33], [4.39, 10.03, 7.41], [2.54, 7.33, 8.09], [4.84, 5.58, 6.5]], "Si": [[7.15, 7.31, 9.3], [1.39, 4.28, 9.91], [8.52, 4.71, 10.88], [6.3, 2.6, 6.4], [11.58, 5.89, 4.72], [4.43, 11.22, 3.68], [11.5, 10.15, 5.92], [9.8, 2.08, 2.83], [3.36, 9.55, 0.31], [2.43, 6.43, 2.86], [10.45, 6.93, 1.45], [7.76, 9.72, 0.17], [9.19, 5.44, 6.42], [2.23, 2.78, 1.89], [6.69, 6.22, 2.48], [9.36, 9.1, 4.82]], "Ti": [[5.65, 8.9, 10.69], [8.16, 7.14, 0.2], [7.73, 2.55, 9.98], [10.16, 11.47, 4.09], [7.55, 8.85, 2.85], [11.59, 0.54, 1.75], [3.45, 5.04, 8.49], [7.57, 0.75, 7.71], [1.03, 10.91, 11.21], [4.75, 6.72, 4.42], [1.81, 4.25, 4.09], [11.65, 10.14, 8.56], [9.91, 3.95, 4.48], [7.28, 11.03, 4.64], [3.23, 1.94, 4.12], [6.77, 0.06, 10.6], [9.16, 8.89, 9.61], [3.23, 9.39, 9.3], [3.21, 6.92, 10.38], [9.76, 2.35, 0.15], [10.94, 5.11, 11.36], [3.69, 3.22, 11.19], [9.38, 6.06, 8.93], [7.7, 1.9, 4.39], [0.38, 2.07, 4.0], [8.93, 2.93, 6.86], [9.19, 10.39, 7.04], [5.4, 9.28, 5.26], [2.48, 11.51, 8.06], [0.85, 2.23, 11.36], [2.17, 5.09, 0.59], [3.94, 3.64, 6.02], [5.53, 10.36, 1.52], [2.71, 0.12, 1.74], [2.08, 2.46, 8.32], [10.63, 3.06, 9.28], [6.57, 9.85, 8.14]], "Zr": [[6.9, 4.77, 4.9], [5.04, 2.07, 8.75], [2.44, 9.13, 6.3], [3.05, 9.02, 3.08], [0.21, 4.39, 7.0], [7.93, 3.9, 1.73], [1.15, 7.91, 0.64], [1.67, 11.32, 4.44], [2.38, 6.31, 5.84], [6.62, 4.78, 8.02], [4.75, 0.41, 6.17], [5.47, 1.47, 2.06], [8.23, 0.22, 1.75], [11.42, 4.35, 2.13], [0.21, 8.42, 3.71], [10.27, 9.6, 1.13], [9.16, 6.65, 3.72], [3.96, 0.18, 10.84], [7.66, 7.67, 6.48], [0.46, 6.8, 9.42], [10.88, 7.68, 6.75], [4.61, 4.28, 2.61], [11.43, 1.14, 6.84], [9.87, 0.16, 10.03], [4.88, 7.52, 7.8], [4.53, 7.27, 1.24], [5.79, 5.37, 10.95]]}}, "density": {"method": "The volume that VASP's r²SCAN gave after the learned potential's quench.", "known_error": "Against 31 measured amorphous metals it was 3% high on average, and its root-mean-square error in a change was 9%.", "g_per_cm3": 5.1}, "resistivity": {"method": "Calculated by the Kubo–Greenwood formula, in r²SCAN without spin, by our plane-wave PAW DFT code, at 500 eV on a shifted 3×3×3 mesh. The formula's delta function is broadened to a half-width of 0.1 eV at 1/e of its height. The conductivity is averaged over the axes. The structure is VASP's relaxed one, with no thermal motion, so the temperature enters only by the Fermi function. Spin–orbit coupling, localisation beyond the cell, and a real sample's impurities, voids and surfaces are left out.", "known_error": "It narrowly missed our bar on 93 measured amorphous metals with under 40% of Mn, Fe and Co. It was about 10% low on average, and the root-mean-square error of the logarithm was 26% (32% among films), against 53% for one constant. By a split made afterwards, the 71 that are based on transition metals give 21% against 28%, with 83% of clearly different pairs in the right order, where our bar is 85%. All ten that measure over 300 µΩ cm came out at 0.4 to 0.7 of that. Only one of the 93 held nitrogen, and none was a boride or phosphide of an early transition metal.", "cautions": ["Some of these results are doubtful; see the notes after them."], "at_300_k_microohm_cm": 220.0, "at_other_broadenings_microohm_cm": {"0.05 eV": 239.0, "0.2 eV": 209.0, "0.4 eV": 194.0}, "notes_on_the_results": {"cautions": ["In this cell, the program found no broadening at which the conductivity is level at 300 K.", "The ten checked alloys that were calculated at over 200 µΩ cm came out at 0.5 to 1.4 of their measured values, and mostly too low."]}}, "density_of_states": {"method": "Our sums over the same levels, in r²SCAN without spin, by our plane-wave PAW DFT code, each broadened by exp(−x²/s²) with s = 0.15 eV, and counting both spins.", "known_error": "It wasn't checked against measurements. A measured Sommerfeld coefficient is larger than the bare one, by the electrons' coupling to vibrations and spins.", "at_the_fermi_level_per_ev_and_atom": 0.76}, "run_times": ["r²SCAN ground state and Kubo–Greenwood sums in our DFT code (100 atoms): 179 s on 16 vCPUs (AMD EPYC)."]}